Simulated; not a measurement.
{"formula": "Rb2NbI2Cl4", "space_group": "Fmmm", "property": "electric field gradients and quadrupole couplings", "method": {"name": "r²SCAN+rVV10", "program": "dft", "known_error": "In our tests on 74 crystals, none a known magnet or with a U, 83 quadrupole couplings lay typically 10% from the measured ones, but small ones can be far off, and in four salts with nearly degenerate d orbitals Fe's Mössbauer splittings were mostly 1.6 to 3 times too large."}, "notes": ["The gradients are for atoms at rest. Vzz is the tensor's principal value of largest size. A coupling is the size of eQVzz/h, for the isotope's tabulated quadrupole moment Q (Stone, IAEA, INDC(NDS)-0833, 2021). A site's number counts its element's sites in the structure's order.", "Spin–orbit coupling is left out, which can move the gradients at and beside I. In our tests it moved some heavy elements' by next to nothing, and Bi's in Bi₂Se₃ by over half.", "The gradients are those of the magnetic state, whose order, uneven filling of the orbitals or slight distortion can give a site a gradient or an asymmetry that the structure's symmetry forbids. Where it makes a site's atoms differ, the largest is given. An NQR line leaves out the hyperfine field of that order, which would split it.", "The remaining notes are on the crystal's structure and ground state.", "Without a U, the gap in r²SCAN+rVV10 of a compound with moments on an open d shell can be several times too narrow.", "r²SCAN+rVV10 can choose the wrong magnetic order, or give one to a crystal that really has none."], "caution": "Some of these results are doubtful; see the notes after them.", "values": {"sites": {"Rb": {"Vzz_1e21_V_per_m2": 1.76, "asymmetry": 0.44, "isotope": "87Rb", "quadrupole_coupling_size_MHz": 5.67, "highest_NQR_line_MHz": 2.93}, "Nb": {"Vzz_1e21_V_per_m2": -7.45, "asymmetry": 0.97, "isotope": "93Nb", "quadrupole_coupling_size_MHz": 57.6, "highest_NQR_line_MHz": 8.83}, "I": {"Vzz_1e21_V_per_m2": 26.5, "asymmetry": 0.32, "isotope": "127I", "quadrupole_coupling_size_MHz": 442, "highest_NQR_line_MHz": 130}, "Cl1": {"Vzz_1e21_V_per_m2": 4.9, "asymmetry": 0.17, "Vzz_axis": "along a (towards a neighbouring Nb)", "isotope": "35Cl", "quadrupole_coupling_size_MHz": 9.69, "highest_NQR_line_MHz": 4.87}, "Cl2": {"Vzz_1e21_V_per_m2": 7.55, "asymmetry": 0.56, "Vzz_axis": "along b (towards a neighbouring Nb)", "isotope": "35Cl", "quadrupole_coupling_size_MHz": 14.9, "highest_NQR_line_MHz": 7.85}}}, "structure": {"cell": {"a": 10.074, "b": 10.865, "c": 10.748}, "sites": [["Rb", "8f", 0.25, 0.25, 0.25], ["Nb", "4a", 0, 0, 0], ["I", "8i", 0, 0, 0.2632], ["Cl", "8g", 0.2354, 0, 0], ["Cl", "8h", 0, 0.2255, 0]], "relaxed_in": "r²SCAN+rVV10", "starting_structure": "a calculated one, made by putting other elements into a structure from the Materials Project or the Crystallography Open Database and relaxing it with the learned potential PET-OMat"}, "ground_state": {"method": "r²SCAN+rVV10", "program": "dft", "energy_above_hull_meV_per_atom": 17, "magnetic_order": "antiferromagnetic"}, "notes_on_the_results": {"notes": ["By Löwdin's projections, Cl1's p orbital along the axis of Vzz holds 1.74 electrons, and the two across it 1.84 each on average; Cl2's p orbital along the axis of Vzz holds 1.74 electrons, and the two across it 1.89 each on average. These counts move charge from anions to cations, so they compare only between sites with like neighbours, and to about 0.03 electron. In our tests an imbalance of under 0.2 electron followed the gradient poorly.", "Where the asymmetry is near 1, Vzz's sign and axis say little."]}, "run_times": {"this_property": ["r²SCAN+rVV10 single point with electric field gradients (18 atoms, 64 k-points, spin-polarised): 45 s on 16 vCPUs (Intel Xeon).", "r²SCAN+rVV10 single point (18 atoms, 64 k-points, spin-polarised): 36 s on 16 vCPUs (Intel Xeon).", "Together these used 22 vCPU-minutes."]}}